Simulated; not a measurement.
{"step": "CH2C* → CHC* + H*", "face": "RuAl(100)", "about": "Part of a network of reactions for the thermal atomic layer deposition of RuAl on itself. The slab was cut from the crystal at rev-vdW-DF2's lattice (a = 2.993 Å), and is 8.8 Å thick, with its lowest 57% of atoms held and Al outermost. In rev-vdW-DF2 it had the lowest surface energy of 8 endings of 5 low-index faces that aren't polar, each in its smallest cell, at chemical potentials midway between those of the film's equilibria with its two neighbouring solids. In rev-vdW-DF2's tests of this slab with Cl, CO and an adatom, a finer k-mesh than the energies' moved an energy of adsorption by up to 0.02 eV (0.9%), a wider cell (where the site was the same) by 0.02 eV (0.9%), and more held layers by 0.02 eV (1.2%), where the percentages are of those energies' mean size.", "method": "Plane-wave PAW DFT in our DFT code. rev-vdW-DF2 made the structures and vibrations, from starts that learned potentials proposed, and r²SCAN+rVV10, optB88-vdW and RPBE are single points on those structures. optB88-vdW is close kin to rev-vdW-DF2, so their agreement shows little, and RPBE has no dispersion, so it binds large fragments too weakly. A star marks what is adsorbed. Each fragment is alone in its cell on a clean face, where a film that grows is crowded and rough. Energies are electronic, with no zero-point energy unless they say so. The slab is Al48Ru36, with its lowest 48 atoms held, in a cell of 1.07 nm² by 25 Å, with a dipole correction. Its k-mesh is 2×2 shifted for structures and 3×3 for energies, which are extrapolated from a Gaussian smearing of 0.2 eV. Each energy had a search for lower electronic states. rev-vdW-DF2's also tested for a magnet, and the other methods have spin only where it found one. Wavenumbers are with the slab held still, so by the reduced mass the stretch of a bond to one of its atoms is too low, by up to about half where that atom is much the lighter. Reactants and products are each at their lowest found, and apart, from runs that aren't among those timed here. Atoms count as bonded within 1.22 times the sum of their covalent radii plus 0.1 Å, and hollows of different stacking aren't told apart.", "search": "The learned potential PET-MAD began 18 scans and 40 guesses with the bonds half made, and refined the lowest, which it also tried at 24 other places. Another learned potential climbed from 32 copies of the lowest tops. DFT tried 2 of the lowest paths, and a lower one may exist. Moves between sites and conformers are taken to be faster than the step. One calculator jumped between all these structures, which is the likely cause of any warning on its trajectory's energy.", "known_errors": ["Against 15 barriers of small molecules on Ru, Rh, Ir and NiAl, derived from measurements (three are those of functionals that match molecular beams, one of them RPBE), the mean absolute error was 0.41 eV (46% of the mean size) in rev-vdW-DF2, 0.50 (55%) in r²SCAN+rVV10, 0.35 (39%) in optB88-vdW and 0.16 (18%) in RPBE. On average rev-vdW-DF2 put the 7 from the gas 0.56 eV (77%) too low, the 5 splittings on the surface 0.29 eV (31%) too low and the 3 recombinations 0.28 eV (22%) too high. In rev-vdW-DF2, 29 differences between them of over 0.2 eV (0.87 on average) were 58% off, and 86% had the right sign. So rev-vdW-DF2 missed our pass mark (0.2 eV and 25%, with differences under 50% off and 85% right in sign). RPBE met it. Trends between faces are barely tested. No measured case had a halogen, a precursor or a large ligand, or was on Mo or a silicide.", "A random 162 steps were searched again on PET-MAD alone, about three times as hard and from another seed. In rev-vdW-DF2 its top was over 0.1 eV lower (about 14% of a typical barrier) in 24, and that much higher in 11. Only 10 of the lower ones were converged saddles that lead to the products, and those were at most 0.5 eV lower.", "As a test of the program alone, VASP made r²SCAN+rVV10 single points on the same structures for 1099 steps of smaller fragments without spin. Its barriers differed from our DFT code's by a mean 0.004 eV (0.6% of their mean size), and by at most 0.03."], "outcome": "The top is a saddle that was converged on DFT's forces, with a negative curvature along its mode. DFT relaxations from its two sides gave the structures before and after it. Those could stop at 0.05 eV/Å, so either may be a shelf and no true minimum.", "top_above_the_reactants_eV": {"rev-vdW-DF2": 0.81, "r²SCAN+rVV10": 1.03, "optB88-vdW": 0.74, "RPBE": 0.81, "range": "0.29 eV, 34% of their mean size (0.29 eV without RPBE)"}, "reaction_energy_eV": {"rev-vdW-DF2": 0.17, "r²SCAN+rVV10": 0.38, "optB88-vdW": 0.09, "RPBE": 0.11, "range": "0.29 eV, 155% of their mean size (0.29 eV without RPBE)", "signs": "agree"}, "rates": {"about": "By transition-state theory, at kT/h over the highest in free energy of the top and the two sides, with no tunnelling, diffusion or count of equivalent paths. Where two fragments meet, a constant is per site, and is to be multiplied by both coverages. The adsorbate's atoms vibrate harmonically on a rigid slab, with imaginary modes and those under 50 cm⁻¹ raised to that, which understates the entropy of what is loosely bound.", "°C": [200, 300, 400], "forward": {"rev-vdW-DF2_zero_point_change_to_the_top_eV": -0.14, "rev-vdW-DF2_prefactor_over_the_top_at_300_°C_per_s": "4.5e+12", "log10_rate_constant_per_s": {"rev-vdW-DF2": [5.6, 6.8, 7.7], "r²SCAN+rVV10": [3.2, 4.9, 6.1], "optB88-vdW": [6.3, 7.4, 8.2], "RPBE": [5.5, 6.8, 7.7], "range": [3.1, 2.5, 2.1], "range_without_RPBE": [3.1, 2.5, 2.1]}}, "backward": {"rev-vdW-DF2_zero_point_change_to_the_top_eV": -0.01, "rev-vdW-DF2_prefactor_over_the_top_at_300_°C_per_s": "3.6e+12", "log10_rate_constant_per_s": {"rev-vdW-DF2": [5.9, 7.1, 7.9], "r²SCAN+rVV10": [5.8, 7.0, 7.8], "optB88-vdW": [5.7, 6.9, 7.8], "RPBE": [5.2, 6.5, 7.4], "range": [0.7, 0.6, 0.5], "range_without_RPBE": [0.2, 0.2, 0.1]}}}, "in_rev-vdW-DF2": {"apart": {"CH2C*": "C to 2 Al and 1 Ru; C to 1 Al", "CHC*": "C to 4 Al and 1 Ru; C to 1 Al", "H*": "H to 1 Al"}, "along_the_path": {"before": {"eV_against_the_top_on_the_structures_mesh": -0.61, "parting_C2–H3_Å": 1.13, "bonded": "C to 3 Al and 1 Ru; C to 1 Al"}, "top": {"eV_against_the_top_on_the_structures_mesh": 0.0, "parting_C2–H3_Å": 1.82, "bonded": "C to 2 Al and 1 Ru; C to 1 Al; H to 1 Al"}, "after": {"eV_against_the_top_on_the_structures_mesh": -0.39, "parting_C2–H3_Å": 3.05, "bonded": "C to 4 Al and 1 Ru; C to 2 Al; H to 1 Al"}}, "at_the_top": {"bonds_to_the_slab_Å": {"C1–Al(s)": [1.97, 2.02], "C1–Ru(s)": [2.33], "C2–Al(s)": [2.05], "H3–Al(s)": [1.67]}, "own_bonds_Å": {"C1–C2": 1.4, "C2–H4": 1.1}, "bader_charge_e": -2.55, "bader_charges_e": {"C1": -1.41, "C2": -0.61, "H3": -0.57, "H4": 0.04}, "work_function_eV": {"clean": 3.36, "with_it": 3.81}, "d_band_centre_of_the_bonded_atoms_when_clean_eV": -1.24, "largest_move_of_a_slab_atom_Å": 0.23, "wavenumbers_cm-1": "633i 238 303 370 455 498 660 891 1027 1238 1558 2974", "structure_Å": "C1 0.00 0.00 0.99; C2 1.14 -0.29 1.76; H3 1.19 -2.10 1.80; H4 1.10 -0.32 2.86; Ru(s) 0.40 -0.28 -1.29; Al(s) -0.04 1.80 0.07; Al(s) -1.67 -0.64 0.17; Al(s) 2.44 0.10 0.23; Al(s) 0.87 -2.35 0.18"}}, "run_times": ["a search for a fragment's poses with the learned potential PET-MAD (88 atoms): 175 s on 16 vCPUs (AMD EPYC).", "a search for a step's saddles with the learned potential PET-MAD (88 atoms): 567 s on 16 vCPUs (AMD EPYC).", "rev-vdW-DF2 search for a saddle and its ends in our DFT code, with the learned potential PET-MAD choosing the steps (88 atoms): 668 s on 16 vCPUs (AMD EPYC).", "rev-vdW-DF2 relaxation of a slab in our DFT code (84 atoms): 28 s on 16 vCPUs (AMD EPYC).", "rev-vdW-DF2 single point on a slab in our DFT code, with a search for lower electronic states, 3 runs (84 to 88 atoms): 19 to 336 s each on 16 vCPUs (AMD EPYC).", "r²SCAN+rVV10 single point on a slab in our DFT code, with a search for lower electronic states, 2 runs (84 to 88 atoms): 89 to 167 s each on 16 vCPUs (AMD EPYC).", "optB88-vdW single point on a slab in our DFT code, with a search for lower electronic states, 2 runs (84 to 88 atoms): 42 to 61 s each on 16 vCPUs (AMD EPYC).", "RPBE single point on a slab in our DFT code, with a search for lower electronic states, 2 runs (84 to 88 atoms): 21 to 35 s each on 16 vCPUs (AMD EPYC).", "searches for saddles and their ends with a learned potential, and not DFT (88 atoms): 16 s on one shared H100.", "rev-vdW-DF2 force constants of an adsorbate by finite differences in our DFT code (88 atoms): 343 s on 16 vCPUs (AMD EPYC)."]}